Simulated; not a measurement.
{"formula": "SrIn2Se4", "space_group": "Fddd", "property": "point defect", "of": {"defect": "In on Sr's site", "site": ["Sr", "16f", 0.125, 0.3722, 0.125]}, "method": {"name": "r²SCAN+rVV10 supercell at one k-point, searched from several starting structures in PBEsol, corrected for its size, and set against HSE06's band edges", "program": "VASP 6.6.1, with our DFT code for the band edges and the permittivity, and pydefect 0.10.1 for the correction", "known_error": "This sort of defect wasn't checked systematically, but donors' levels deeper than 0.1 eV were 0.4 eV from measured ones on average, and anion vacancies' 0.6 eV; formation energies were 0.5 eV off for Schottky and Frenkel pairs, nearly all in halides, and a like calculation of neutral oxygen vacancies was 0.8 eV off."}, "notes": ["Charges from +1 to −1 were calculated, in a supercell of 56 atoms whose images lie 12.9 Å apart. There, at one mean-value k-point, away from Γ, VASP relaxed 14 defect structures with PBEsol, and then, with r²SCAN+rVV10, the best at each charge that the defect held. A relaxation stops, often at its first step in the second functional, once it is predicted to gain under 4 meV more in the first or 8 meV in the second, and that gain is counted. One that runs out of steps may have up to 50 meV left. The size correction (after Kumagai and Oba) uses a static permittivity of 8.7 to 11.7 by axis. Of three sites it is on the one that is lowest at a charge of +1, by 0.02 and 0.10 eV in PBEsol. Its other charges were started only there, and on another site its levels may differ.", "The remaining notes are on the crystal's structure and ground state.", "The gap in r²SCAN+rVV10 is typically 20 to 30% too narrow, by our tests."], "caution": "Some of these results are doubtful; see the notes after them.", "structure": {"origin_choice": 2, "cell": {"a": 13.551, "b": 21.907, "c": 21.977}, "sites": [["Sr", "8a", 0.125, 0.125, 0.125], ["Sr", "8b", 0.125, 0.125, 0.625], ["Sr", "16f", 0.125, 0.3722, 0.125], ["In", "32h", 0.0883, 0.0001, 0.9458], ["In", "32h", 0.1248, 0.2506, 0.4888], ["Se", "32h", 0.0014, 0.0901, 0.4999], ["Se", "32h", 0.0012, 0.3409, 0.2498], ["Se", "32h", 0.0094, 0.0014, 0.1577], ["Se", "32h", 0.0178, 0.2514, 0.5889]], "relaxed_in": "r²SCAN+rVV10", "starting_structure": "a calculated one from the Materials Project"}, "values": {"host_band_gap_eV": 2.55, "stable_charges": [1, 0, -1], "further_charges_may_be_stable": true, "transition_levels": [{"charges": "+1/0", "above_valence_band_eV": 0.91, "below_conduction_band_eV": 1.64}, {"charges": "0/-1", "above_valence_band_eV": 1.29, "below_conduction_band_eV": 1.27}], "formation_energy_with_fermi_level_at_valence_band_top_eV": {"+1": 0.18, "0": 1.09, "-1": 2.37}, "formation_energy_with_fermi_level_in_mid_gap_eV": 1.09, "growth_for_these_energies": {"favours_the_defect": "most", "chemical_potentials_from_elements_at_0_K_eV": {"In": -0.56, "Sr": -4.32}, "in_equilibrium_with": ["solid In₂Se₃ (structure by analogy)", "solid InSe from the Materials Project"]}, "opposite_growth": {"chemical_potentials_from_elements_at_0_K_eV": {"In": -1.83, "Sr": -4.78}, "in_equilibrium_with": ["elemental Se", "solid SrSe from the Materials Project"], "adds_to_formation_energy_eV": 0.82}, "unpaired_electrons": {"+1": 0, "0": 1, "-1": 0}, "capture_of_a_carrier": {"charge_before": -1, "captures": "hole", "zero_phonon_line_eV": 1.29, "relaxation_energy_eV": 0.31, "mean_phonon_energy_meV": 14, "huang_rhys_factor": 21.7, "classical_barrier_to_nonradiative_capture_eV": 0.78, "emission_peak_if_radiative_eV": 0.98, "emission_width_at_300_K_eV": 0.3}}, "ground_state": {"method": "r²SCAN+rVV10", "program": "our DFT code", "energy_above_hull_meV_per_atom": 0, "magnetic_order": "none"}, "notes_on_the_results": {"notes": ["Aligned by the mean electrostatic potential, HSE06's valence-band top lies 0.26 eV below r²SCAN+rVV10's, and its conduction-band bottom 0.16 eV above r²SCAN+rVV10's, whose gap is 2.13 eV with the supercell's settings. Unless it is said below, a deep level stays put while those edges move, so its depth changes by that edge's shift.", "At a charge of +1, it has 7 Se at 2.84 to 3.29 Å, where Sr had 8 Se at 3.21 to 3.34 Å (of which 1 Se is now 3.93 Å away), and lies 0.5 Å off the site. At a charge of 0, with one unpaired electron and 45% of the atoms' spin on one In, it has 7 Se at 2.99 to 3.55 Å, where Sr had 8 Se at 3.21 to 3.34 Å (of which 1 Se is now 3.75 Å away), and lies 0.4 Å off the site. At a charge of −1, it has 8 Se at 3.22 to 3.42 Å, where Sr had 8 Se at 3.21 to 3.34 Å.", "At a charge of −1 the defect can capture a hole from the valence-band top, which frees 1.29 eV. The atoms then move, by 6.0 amu^½ Å in mass-weighted distance, and give 0.31 eV to phonons, so the emission peaks at 0.98 eV. Of that relaxation, 0.11 eV is the correction for the cell's size, mostly for the ions' polarisation beyond it. The motion and its forces are only those within the cell. By the forces that set off that motion, the phonons' mean energy is 14 meV, and so the Huang–Rhys factor is 22. That makes the band 0.16 eV wide at half its height in the cold, and 0.30 eV at 300 K. The two states' parabolas cross 0.78 eV up, which is the classical barrier to capture without light. Any error in HSE06's gap passes into these energies. Stiff modes rule the phonons' mean energy, so the Huang–Rhys factor is a lower bound. In our tests in GaN, this method's emission peaks were 0.15 to 0.9 eV too low.", "A separate search, for the crystal's doping limits, found this defect lower, with a formation energy at the valence-band top of −0.01 eV at a charge of +1, though perhaps on another site. So a stable charge or a level may be missing or wrong here.", "With the Fermi level less than 0.18 eV below the conduction-band bottom its energy is below zero, so it would form until it had pushed the Fermi level back.", "Only the nearest neighbours are listed, so longer bonds may be left out. HSE06 often makes so wide a gap too narrow, by a few tenths of an eV or, in the widest, by over 2 eV, so levels may lie further from one edge or both than is given, and one just inside the true gap may be missed. The edges' error also passes into the formation energies of charged states, and of those with a shallow or localised carrier."]}, "run_times": {"this_property": ["Our DFT code, r²SCAN single point, 2 runs (56 atoms): 53 s (2×2×2 k-mesh) and 74 s (3×3×3 k-mesh) on 4 vCPUs (Intel Xeon 6975P-C).", "Our DFT code, r²SCAN single point with band energies, 3 runs (56 atoms): from 82 s (3×3×3 k-mesh, bands at 4 k-points) to 6.0 min (2×2×2 k-mesh, bands at 12 k-points) on 4 vCPUs, summing to 11 min.", "Our DFT code, HSE06 single point with band energies (56 atoms, 4 k-points, bands at 2 k-points): 10 min on 32 vCPUs (AMD EPYC).", "Our DFT code, r²SCAN DFPT Γ-point phonons, permittivity and Born charges with their ground state (56 atoms, 16 k-points, further k-points of its own for the field's response): 14 min on 16 vCPUs (AMD EPYC).", "pydefect, finite-size charge corrections, 13 runs: 2 s each on 4 vCPUs (Intel Xeon), summing to 26 s.", "Its runs, timed or not, include those on the perfect crystal, and any on an element, but not those behind its hull of competing phases."]}}